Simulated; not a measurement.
{"formula": "SiC", "space_group": "P6_3mc", "property": "point defect", "of": {"defect": "Si vacancy"}, "method": {"name": "HSE06 supercell at one k-point, with the atoms relaxed from where r²SCAN left them after a search in PBEsol, and corrected for its size, with r²SCAN's changes of energy in a larger supercell of 156 atoms", "program": "VASP 6.6.1, with our DFT code for the band gap and the permittivities, and pydefect 0.10.1 for the correction", "known_error": "This sort of defect wasn't checked systematically, but donors' levels deeper than 0.1 eV were 0.3 eV from measured ones on average, and anion vacancies' 0.5 eV; those tests had no larger supercell and no relaxation in the hybrid."}, "notes": ["Charges from +2 to −4 were calculated, in a supercell of 64 atoms whose images lie 9.6 Å apart. There, at one mean-value k-point, away from Γ, VASP relaxed 44 defect structures with PBEsol, and then, with r²SCAN, the best at each charge that the defect held. A relaxation stops, often at its first step in the second functional, once it is predicted to gain under 4 meV more in the first or 8 meV in the second, and that gain is counted. One that runs out of steps may have up to 50 meV left. The size correction (after Kumagai and Oba) uses a static permittivity of 9.6 to 10.7 by axis.", "The remaining notes are on the crystal's structure and ground state.", "The gap in r²SCAN is typically 20 to 30% too narrow, by our tests."], "caution": "Some of these results are doubtful; see the notes after them.", "structure": {"cell": {"a": 3.075, "c": 5.048}, "sites": [["Si", "2b", "1/3", "2/3", 0], ["C", "2b", "1/3", "2/3", 0.3758]], "relaxed_in": "r²SCAN", "starting_structure": "a measured one from the Crystallography Open Database"}, "values": {"host_band_gap_eV": 3.16, "stable_charges": [2, 1, -1, -2, -3, -4], "transition_levels": [{"charges": "+2/+1", "above_valence_band_eV": 1.29, "below_conduction_band_eV": 1.88}, {"charges": "+1/-1", "above_valence_band_eV": 1.92, "below_conduction_band_eV": 1.24}, {"charges": "-1/-2", "above_valence_band_eV": 2.35, "below_conduction_band_eV": 0.81}, {"charges": "-2/-3", "above_valence_band_eV": 2.56, "below_conduction_band_eV": 0.61}, {"charges": "-3/-4", "above_valence_band_eV": 3.04, "below_conduction_band_eV": 0.12}], "capture_of_a_carrier": {"charge_before": 2, "captures": "electron", "zero_phonon_line_eV": 1.88, "relaxation_energy_eV": 0.3, "mean_phonon_energy_meV": 93, "huang_rhys_factor": 3.2, "classical_barrier_to_nonradiative_capture_eV": 2.1, "emission_peak_if_radiative_eV": 1.58, "emission_width_at_300_K_eV": 0.4}}, "ground_state": {"method": "r²SCAN", "program": "our DFT code", "energy_above_hull_meV_per_atom": 0, "magnetic_order": "none"}, "notes_on_the_results": {"notes": ["VASP then relaxed the perfect cell and seven of the defect's structures in HSE06, on the same lattice. The perfect cell's atoms hardly moved. The valence-band top is the perfect cell's highest level, moved by r²SCAN's step from its k-point to the true top, and the gap of 3.2 eV is HSE06's by our DFT code.", "With r²SCAN, VASP also relaxed the states that are stable or nearly so in a larger supercell, of 156 atoms whose images lie 12.2 Å apart, and corrected them likewise. That changed their energies by +0.26 eV at +2, +0.16 eV at +1, +0.18 eV at 0, +0.16 eV at −1, +0.16 eV at −2, +0.04 eV at −3 and −0.08 eV at −4. HSE06 wasn't run in that cell, and its energies at those charges are given the same changes. A still larger cell might move a level by up to as much again, either way.", "As the Fermi level rises through the gap, the defect's charge goes from +2 to +1, then −1, then −2, then −3, then −4. (+2/+1) lies 1.29 eV above the valence-band top and 1.88 eV below the conduction-band bottom. (+1/−1) lies 1.92 eV above the valence-band top and 1.24 eV below the conduction-band bottom. It takes more than one electron at once (negative U), and there the charge 0 lies 0.80 eV higher. (−1/−2) lies 2.35 eV above the valence-band top and 0.81 eV below the conduction-band bottom. (−2/−3) lies 2.56 eV above the valence-band top and 0.61 eV below the conduction-band bottom. (−3/−4) lies 3.04 eV above the valence-band top and 0.12 eV below the conduction-band bottom.", "Counting from the valence-band top, the study from r²SCAN's energies, in the same gap, has (+2/+1) at 1.32 eV; (+1/−1) at 1.73 eV; (−1/−2) at 2.45 eV; (−2/−3) at 2.76 eV; (−3/−4) at 3.14 eV.", "At a charge of −4, its 4 nearest C (at first 1.89 Å away) move about 0.2 Å outwards. At a charge of −3, with one unpaired electron and 70% of the atoms' spin on two C, its 4 nearest C (at first 1.89 Å away) move about 0.2 Å outwards. At a charge of −2, with two unpaired electrons and 72% of the atoms' spin on three C, its 4 nearest C (at first 1.89 Å away) move about 0.2 Å outwards. At a charge of −1, with three unpaired electrons and 74% of the atoms' spin on four C, its 4 nearest C (at first 1.89 Å away) move about 0.15 Å outwards. At a charge of +1, with one unpaired electron and 61% of the atoms' spin on one C, one C atom nearby moves 2.4 Å, into the empty site, and then has 3 C at 1.57 Å.", "The defect's own relaxation in HSE06 gained 0.00 eV at +2, 0.01 eV at +1, 0.00 eV at 0, 0.01 eV at −1, 0.02 eV at −2, 0.01 eV at −3 and 0.00 eV at −4.", "At a charge of +2 the defect can capture an electron from the conduction-band bottom, which frees 1.88 eV. The atoms then move, by 0.6 amu^½ Å in mass-weighted distance, and give 0.30 eV to phonons, so the emission peaks at 1.58 eV. Of that relaxation, 0.11 eV is the correction for the cell's size, mostly for the ions' polarisation beyond it. The motion and its forces are only those within the cell. By the forces that set off that motion, the phonons' mean energy is 93 meV, and so the Huang–Rhys factor is 3.2. That makes the band 0.39 eV wide at half its height in the cold, and 0.40 eV at 300 K. The two states' parabolas cross 2.1 eV up, which is the classical barrier to capture without light. Any error in HSE06's gap passes into these energies. Stiff modes rule the phonons' mean energy, so the Huang–Rhys factor is a lower bound. In our one test, HSE06 put the emission of C in GaN 0.6 eV too low.", "At a charge of −2 or above, the vacancy's holes can bond the anions around it in many ways. So further starting structures brought those anions together, or moved one towards the empty site. The most promising new structures, if any, were also relaxed in r²SCAN, and count where it finds them clearly lower. A still lower one isn't ruled out. That near the conduction-band bottom, and at so high a charge, (−3/−4) may not lie in the gap at all, given the error of the correction for the cell's size.", "Each charge's spin was chosen at a k-point that splits degenerate levels, and in PBEsol unless another came close there, so a higher one may be the true one. At a charge of +1 it has in effect become C on Si's site beside a vacancy of C. No barrier to that change was calculated, so a plain vacancy may persist, with other levels. Only the nearest neighbours are listed, so longer bonds may be left out.", "The charge −2 is stable by only 0.10 eV, which is within this method's error, so it may not be stable at all. HSE06 often makes so wide a gap too narrow, by a few tenths of an eV or, in the widest, by over 2 eV, so levels may lie further from one edge or both than is given, and one just inside the true gap may be missed.", "Another form of this crystal is 4 meV per atom lower, so this one may be unstable to a distortion that this supercell can't hold."]}, "run_times": {"this_property": ["Our DFT code, r²SCAN single point (4 atoms, 320 k-points): 3 s on 4 vCPUs (AMD EPYC).", "Our DFT code, HSE06 single point with band energies (4 atoms, 320 k-points, bands at 1 k-point): 7 s on 16 vCPUs (AMD EPYC).", "Our DFT code, r²SCAN single point with band energies (4 atoms, 600 k-points, bands at 4 k-points): 3 s on 4 vCPUs (AMD EPYC).", "Our DFT code, r²SCAN DFPT Γ-point phonons, permittivity and Born charges with their ground state (4 atoms, 320 k-points, further k-points of its own for the field's response): 12 s on 4 vCPUs (AMD EPYC).", "pydefect, finite-size charge corrections, 59 runs: 2 to 3 s each on 4 vCPUs, summing to 2.2 min.", "Its runs, timed or not, include those on the perfect crystal, and the semilocal search for the defect's structures."]}}